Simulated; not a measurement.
{"formula": "TaNi2Pd", "space_group": "I4/mmm", "property": "Bader charges", "method": {"name": "r²SCAN, with Bader's analysis of the density", "program": "our DFT code", "known_error": "In our tests on over 100 crystals, our DFT code's and VASP's mean charges of an element differed by 0.01 e in the median, and by about 0.3 e at most, in perchlorates, where our DFT code's match a calculation with all the electrons."}, "notes": ["A Bader charge is not an oxidation state: in a salt it's usually smaller, and in an alloy it also counts how the atoms share the space.", "Our own script averages the atoms' charges, and gives any maximum of the density on a bond between two like atoms of a non-metal or metalloid to those atoms.", "Electrons between the atoms, as in an electride, count as an atom's unless the density has a maximum there.", "The values leave out spin–orbit coupling."], "structure": {"cell": {"a": 3.761, "c": 7.425}, "sites": [["Ta", "2a", 0, 0, 0], ["Ni", "4d", 0, 0.5, 0.25], ["Pd", "2b", 0, 0, 0.5]], "relaxed_in": "r²SCAN", "starting_structure": "a calculated one from the Open Quantum Materials Database"}, "values": {"mean_charges_e": {"Ta": 1.42, "Ni": -0.34, "Pd": -0.75}, "mean_basin_volumes_Å3": {"Ta": 12.8, "Ni": 12.0, "Pd": 15.6}}, "ground_state": {"method": "r²SCAN", "program": "our DFT code", "energy_above_hull_meV_per_atom": 65, "magnetic_order": "none"}, "run_times": {"this_property": ["Our DFT code, r²SCAN single point with Bader charges (4 atoms, 3,888 k-points): 19 s on 4 vCPUs (AMD EPYC)."]}}